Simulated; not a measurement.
{"material": "amorphous Hf₆₇Al₂₂Ti₁₁ oxide", "family": "amorphous high-κ oxides", "design": {"base": "Hf", "second": "Al", "second_percent": 22, "third": "Ti", "third_percent": 11, "fourth": null, "fourth_percent": 0, "nitrogen": 0}, "nominal_atomic_percent": {"Al": 7.61, "Hf": 23.18, "O": 65.4, "Ti": 3.81}, "method": "The learned potential PET-MAD-S 1.6 cooled 6 melts of about 103 atoms (starting temperature 4100 to 4400 K) at 89 to 97 K/ps, with its pressure corrected to DFT's, to 45% of their starting temperature, and then to 300 K in a few ps. r²SCAN+rVV10 then relaxed each glass's atoms and volume at 0 K. Springs kept the hot anions from pairing. So fast a quench leaves more disorder than a real glass has, and the composition may really crystallise or unmix. VASP then calculated the cells in r²SCAN+rVV10 at one k-point, without spin. A learned potential proposes how the ions follow a strain or a field, and directions in which it slides are pinned. That can leave one cell's modulus a fifth too high. The moduli are Voigt's averages, an upper bound. Neighbours are counted within 1.32 times the cation's usual distance to its three nearest anions, and their means are over the cations. The mean bond length averages each kind of bond's median. The formation energy is from the elements' crystals and molecules, with no correction. The electrons' responses are plain r²SCAN's. The spectrum is of independent electrons on a finer mesh, with the empty bands raised by HSE06's shift. Tauc's line is fitted where α is 30,000 to 200,000 per cm, and no gap is given where it ends well below the cells' lowest transitions. The index is at 633 nm, from ε∞ in a finite field, with that spectrum's dispersion.", "check_against_measurements": {"summary": "Against measurements on dense films and bulk glasses of oxides and oxynitrides, this method's mean error, and its root-mean-square error in a change, were: density 1% low and 5% (45 cases); Young's modulus 18% low and 21% (29 cases); index 1% high and 3% (34 cases); dielectric constant κ 3% low and 37% (76 cases); Tauc gap 13% low and 23% (31 cases, and 1 with no value). Over amorphous materials of all sorts, they were 1% high and 2% for 50 bond lengths, and 1% high and 13% for 53 coordination numbers. No formation energy or thermal conductivity was compared.", "properties": {"density": {"bar": "met", "least_change_taken_as_resolved": "12%"}, "Young's modulus": {"bar": "missed, with an error in a change of 21% (23% among films), against a bar of 11% and 64% for predicting no change", "least_change_taken_as_resolved": "26%"}, "refractive index": {"bar": "missed, with an error in a change of 4.1% among films, against a bar of 3.5% and 19% for predicting no change", "least_change_taken_as_resolved": "7%"}, "dielectric constant κ": {"bar": "missed, with an error in a change of 37% (45% among films), against a bar of 15% and 90% for predicting no change", "least_change_taken_as_resolved": "57%"}, "Tauc gap": {"bar": "missed, with an error in a change of 23%, against a bar of 9% and 39% for predicting no change", "least_change_taken_as_resolved": "26%"}, "mean bond length": {"bar": "missed, with an error in a change of 2.7% among films, against a bar of 2% and 22% for predicting no change", "least_change_taken_as_resolved": "4%"}, "mean coordination number": {"bar": "missed, with an error in a change of 13% (15% among films), against a bar of 10% and 69% for predicting no change", "least_change_taken_as_resolved": "17%"}}}, "density_g_per_cm3": {"mean": 7.836, "standard_error": 0.074, "cells": 6}, "youngs_modulus_gpa": {"mean": 150.032, "standard_error": 8.517, "cells": 6}, "refractive_index": {"mean": 2.057, "standard_error": 0.004, "cells": 4}, "static_dielectric_constant": {"mean": 17.985, "standard_error": 0.938, "cells": 4}, "tauc_gap_ev": {"mean": 4.329, "standard_error": 0.089, "cells": 4}, "mean_coordination": {"mean": 6.023, "standard_error": 0.026, "cells": 6}, "mean_bond_length_angstrom": {"mean": 2.044, "standard_error": 0.001, "cells": 6}, "formation_energy_ev_per_atom": {"mean": -3.578, "standard_error": 0.009, "cells": 6}, "neighbours": {"Al": {"O": {"number": 4.812, "median_distance_angstrom": 1.83}}, "Hf": {"O": {"number": 6.552, "median_distance_angstrom": 2.115}}, "O": {"Al": {"number": 0.572, "median_distance_angstrom": 1.83}, "Hf": {"number": 2.319, "median_distance_angstrom": 2.115}, "Ti": {"number": 0.3, "median_distance_angstrom": 1.908}}, "Ti": {"O": {"number": 5.261, "median_distance_angstrom": 1.908}}}, "spectrum": {"note": "Near and below the gap it includes the defect states that so fast a quench leaves.", "photon_energy_ev": [3.3, 3.8, 4.3, 4.8, 5.3, 5.8, 6.3, 6.8, 7.3], "epsilon_2": [0.0, 0.0, 0.001, 0.102, 0.412, 0.862, 1.257, 1.99, 3.009]}, "notes_on_the_results": {"remarks": ["HSE06's highest filled and lowest empty levels at Γ, which may be a defect's, lie 4.36, 4.50, 4.30, 4.49 eV apart in the cells. It puts the six levels on each side of the gap 1.27 eV further apart, on average, than r²SCAN does.", "Tauc's line is fitted to the cells' mean r²SCAN spectrum of independent electrons, raised by that much, where α is 30,000 to 200,000 cm⁻¹. α first reaches 10,000 cm⁻¹ at 4.80 eV and 100,000 cm⁻¹ at 5.80 eV.", "The cells' own indices are 2.068, 2.051, 2.051, 2.059, and those cells' mean density is 7.892 g/cm³."]}, "run_times": ["melt and quench on the learned potential PET-MAD-S 1.6 (with VASP's single points, to correct its pressure), 6 runs (101 to 104 atoms): 5,218 to 8,791 s each on 4 vCPUs (AMD EPYC).", "r²SCAN+rVV10 relaxation in VASP, 6 runs (101 to 104 atoms): 332 to 3,915 s each on 16 vCPUs (AMD EPYC).", "r²SCAN response to a field in VASP, 4 runs (101 to 104 atoms): 805 to 1,713 s each on 16 vCPUs (AMD EPYC, Intel Xeon).", "r²SCAN+rVV10 force constants in VASP, 4 runs (101 to 104 atoms): 644 to 1,142 s each on 16 vCPUs (AMD EPYC).", "r²SCAN+rVV10 elastic constants in VASP, 6 runs (101 to 104 atoms): 1,234 to 1,536 s each on 16 vCPUs (AMD EPYC, Intel Xeon).", "HSE06 levels in VASP, 4 runs (101 to 104 atoms): 154 to 357 s each on 16 vCPUs (AMD EPYC, Intel Xeon).", "r²SCAN optical spectrum in VASP, 4 runs (101 to 104 atoms): 533 to 831 s each on 16 vCPUs (AMD EPYC, Intel Xeon)."]}